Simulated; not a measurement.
{"formula": "Zr3RhAl3Ge2", "space_group": "P-62m", "property": "Bader charges", "method": {"name": "r²SCAN, with Bader's analysis of the density", "program": "our DFT code", "known_error": "In our tests on over 100 crystals, our DFT code's and VASP's mean charges of an element differed by 0.01 e in the median, and by about 0.3 e at most, in perchlorates, where our DFT code's match a calculation with all the electrons."}, "notes": ["A Bader charge is not an oxidation state: in a salt it's usually smaller, and in an alloy it also counts how the atoms share the space.", "Our own script averages the atoms' charges, and gives any maximum of the density on a bond between two like atoms of a non-metal or metalloid to those atoms.", "Electrons between the atoms, as in an electride, count as an atom's unless the density has a maximum there."], "values": {"mean_charges_e": {"Zr": 1.39, "Rh": -3.66, "Al": 1.39, "Ge": -2.34}, "mean_basin_volumes_Å3": {"Zr": 15.2, "Rh": 30.3, "Al": 9.1, "Ge": 26.0}}, "structure": {"cell": {"a": 6.685, "c": 4.014}, "sites": [["Zr", "3f", 0.4217, 0, 0], ["Rh", "1a", 0, 0, 0], ["Al", "3g", 0.7638, 0, 0.5], ["Ge", "2d", "1/3", "2/3", 0.5]], "relaxed_in": "r²SCAN", "starting_structure": "a calculated one from the Alexandria database"}, "ground_state": {"method": "r²SCAN", "program": "our DFT code", "energy_above_hull_meV_per_atom": 82, "magnetic_order": "none"}, "run_times": {"this_property": ["Our DFT code, r²SCAN single point with Bader charges (9 atoms, 768 k-points): 33 s on 4 vCPUs (AMD EPYC)."]}}